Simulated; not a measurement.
{"material": "amorphous B₀.₆La₀.₄O₀.₉₁N₀.₃₉ on monolayer WSe₂", "family": "amorphous insulators on monolayer channels", "design": {"channel": "WSe2", "host": "B", "guest": "La", "share": 0.4, "nitrogen": 0.3}, "what": "one periodic stack of amorphous B₀.₆La₀.₄O₀.₉₁N₀.₃₉ and monolayer WSe₂, with two interfaces", "formula": "La24W12B36H8N24O58Se24", "method": "A stack is periodic, with one perfect trigonal prismatic sheet of 12 formula units between the two faces of a film of the insulator. The film was melted and quenched alone by the learned potential PET-MAD, with every mass set to 25 u, and four hydrogens on each face, which extra anions balance (two H₂O in an oxide). Restraints kept it within 21 Å, the anions apart, and each hydrogen on an anion near its face. That potential, with D3's dispersion, laid the sheet on the film and set the stack's height. Then r²SCAN+rVV10 relaxed its atoms for up to about eight steps at Γ, and r²SCAN at one other k-point lined up the sheet and the film's middle by the potentials at their atoms. The insulator's edges are medians over 6 cells of the glass alone, which PET-MAD quenched and r²SCAN relaxed. They are from PBE0 with 1/ε∞ of exact exchange, in one snapshot of PET-MAD's zero-point and 300 K vibrations. The sheet is cut from the 2H crystal, as r²SCAN+rVV10 relaxes that. Its edges are the free sheet's in HSE06, each moved as spin–orbit coupling moves r²SCAN's. The code is our DFT code, but for the crystal, the spin–orbit shifts and the glass's ε∞, which are VASP's.", "check_against_measurements": {"summary": "This method failed its check, against 20 barriers for holes by photoemission on MoS₂ and WS₂ of one or more layers. A change of insulator was 1.31 eV off (root mean square), where 0.5 was allowed and predicting no change gives 1.28. The values were 1.0 eV off, and the worst, one each of TiO₂ and ZnO, 2.5 eV. Three changes of channel on silica were 0.95 eV off, against 0.57. Six conduction edges by internal photoemission were from 0.4 eV too low to 1.4 eV too high. These figures are from before hydrogen was tethered to the anions in the melt. The channel's gap, which the barrier for electrons subtracts, is unchecked, as are the density, the permittivity and the bonds.", "properties": {}}, "caveats": ["The barriers rest on the dipoles of the film's faces, which the potential and the assumed amount of hydrogen set, and the standard errors leave that out. The potential feels no long-range field, and nothing keeps a film unpolarised. So a stack's barriers are for the film's middle, between faces whose own can differ by 2 eV. An insulator that is grown on a sheet may meet it quite differently, and its screening of the sheet's gap isn't included.", "A stack has a gap if r²SCAN gives it over 0.3 eV at its one k-point. The others are averaged in, and the mean is unsound if they are the majority.", "By our own rule, a cell is partly crystallised if its cations' strongest Bragg peak is over half a perfect crystal's. Glassy ones have 0.15 to 0.4 of it, and some lie between.", "The hybrid's gaps of these glasses can miss those of real films by about 2 eV either way. Silica's is 9.9 eV against a measured 8.9 (Afanas'ev and Stesmans, 2000).", "The quick quench leaves defects in some films, such as molecules of water, or silicon with under four anions."], "this_stack": {"electron_barrier_ev": 2.381, "hole_barrier_ev": 0.884, "r2scan_gap_at_one_k_point_ev": 1.589}, "mean_of_all_stacks": {"electron_barrier_ev": 2.305, "hole_barrier_ev": 0.961, "percent_with_a_gap": 100.0}, "partly_crystallised": false, "strongest_bragg_peak_of_the_cations": 0.131, "closest_pair_across_without_hydrogen": {"atoms": "Se–O", "angstrom": 2.95}, "hydrogens_on_no_anion": 0, "oxygens_with_two_or_more_hydrogens": 0, "quench_ps": 15.0, "structure_from_learned_potential": {"lattice_angstrom": [[11.424, 0.0, 0.0], [-5.712, 9.894, 0.0], [0.0, 0.0, 26.057]], "sites_fractional": [["W", 0.1617, 0.6612, 0.058], ["Se", 0.8294, 0.3286, 0.9954], ["Se", 0.8277, 0.3282, 0.1221], ["W", 0.3282, 0.9942, 0.0581], ["Se", 0.9955, 0.662, 0.994], ["Se", 0.9951, 0.6613, 0.122], ["W", 0.1614, 0.1597, 0.0587], ["Se", 0.8281, 0.8275, 0.9944], ["Se", 0.8274, 0.8257, 0.1219], ["W", 0.3276, 0.4946, 0.0578], ["Se", 0.994, 0.159, 0.996], ["Se", 0.9944, 0.1603, 0.1228], ["W", 0.4933, 0.8264, 0.0578], ["Se", 0.1606, 0.4935, 0.9945], ["Se", 0.1618, 0.495, 0.1224], ["W", 0.4941, 0.3268, 0.0576], ["Se", 0.1624, 0.9945, 0.9944], ["Se", 0.1619, 0.9937, 0.1225], ["W", 0.66, 0.6606, 0.0575], ["Se", 0.3266, 0.3266, 0.9941], ["Se", 0.3285, 0.3286, 0.1214], ["W", 0.8273, 0.9931, 0.059], ["Se", 0.4936, 0.6603, 0.9935], ["Se", 0.4941, 0.6607, 0.1215], ["W", 0.6609, 0.1612, 0.0582], ["Se", 0.3276, 0.8274, 0.9938], ["Se", 0.328, 0.8277, 0.122], ["W", 0.8288, 0.4955, 0.0579], ["Se", 0.4945, 0.1604, 0.9939], ["Se", 0.4947, 0.1613, 0.1219], ["W", 0.9958, 0.8282, 0.0581], ["Se", 0.6609, 0.4938, 0.9941], ["Se", 0.6614, 0.4944, 0.1208], ["W", 0.9952, 0.3277, 0.0589], ["Se", 0.6614, 0.994, 0.9948], ["Se", 0.6599, 0.9937, 0.1219], ["N", 0.3595, 0.2854, 0.2525], ["La", 0.0224, 0.7525, 0.6034], ["O", 0.0104, 0.2629, 0.4276], ["La", 0.2447, 0.4289, 0.6285], ["O", 0.5102, 0.7687, 0.5196], ["O", 0.915, 0.6758, 0.355], ["O", 0.6278, 0.2688, 0.825], ["B", 0.0867, 0.0739, 0.5097], ["La", 0.2829, 0.7172, 0.7349], ["N", 0.1441, 0.7389, 0.2985], ["B", 0.5093, 0.441, 0.6723], ["N", 0.6845, 0.2529, 0.5128], ["O", 0.5935, 0.4665, 0.2379], ["B", 0.7527, 0.2907, 0.8379], ["N", 0.0765, 0.5761, 0.867], ["O", 0.4773, 0.7633, 0.3976], ["La", 0.5396, 0.7838, 0.3053], ["B", 0.1868, 0.9433, 0.6832], ["B", 0.9235, 0.4639, 0.6022], ["O", 0.2227, 0.1667, 0.824], ["B", 0.8175, 0.01, 0.5627], ["O", 0.8559, 0.0583, 0.8029], ["O", 0.4462, 0.2994, 0.6668], ["O", 0.1722, 0.1966, 0.4019], ["N", 0.6442, 0.5221, 0.6553], ["O", 0.5525, 0.2482, 0.2598], ["N", 0.016, 0.9767, 0.8723], ["La", 0.3673, 0.4528, 0.4886], ["N", 0.8613, 0.7345, 0.7739], ["La", 0.4647, 0.0262, 0.6483], ["B", 0.7524, 0.4906, 0.6601], ["La", 0.7428, 0.7935, 0.5008], ["O", 0.767, 0.0166, 0.5166], ["O", 0.261, 0.5125, 0.5477], ["O", 0.0134, 0.2971, 0.6441], ["B", 0.5063, 0.3309, 0.2497], ["B", 0.0041, 0.2574, 0.294], ["O", 0.0782, 0.1856, 0.2954], ["O", 0.5555, 0.0915, 0.725], ["La", 0.9587, 0.0478, 0.6635], ["O", 0.1916, 0.7819, 0.5478], ["N", 0.7694, 0.8518, 0.7099], ["N", 0.8195, 0.4935, 0.6126], ["O", 0.4671, 0.3584, 0.7735], ["O", 0.2368, 0.8736, 0.8267], ["La", 0.119, 0.5703, 0.5142], ["O", 0.4679, 0.5546, 0.2807], ["B", 0.343, 0.8525, 0.8343], ["La", 0.6355, 0.9537, 0.7568], ["B", 0.5713, 0.5688, 0.2512], ["La", 0.6966, 0.4886, 0.7855], ["O", 0.0481, 0.266, 0.7698], ["O", 0.66, 0.7016, 0.2366], ["O", 0.3928, 0.8793, 0.2986], ["N", 0.3354, 0.7236, 0.8488], ["B", 0.9394, 0.6895, 0.4722], ["O", 0.0392, 0.676, 0.4506], ["B", 0.5951, 0.1188, 0.537], ["O", 0.0605, 0.9168, 0.6687], ["La", 0.7736, 0.1651, 0.444], ["B", 0.578, 0.4899, 0.3951], ["O", 0.8479, 0.706, 0.4363], ["B", 0.5137, 0.8806, 0.516], ["B", 0.217, 0.5939, 0.8591], ["O", 0.9216, 0.1359, 0.5831], ["O", 0.3795, 0.2084, 0.4482], ["O", 0.7854, 0.5922, 0.8702], ["B", 0.3117, 0.1998, 0.6818], ["B", 0.1108, 0.8345, 0.2964], ["B", 0.1179, 0.3531, 0.8721], ["O", 0.3949, 0.1395, 0.5702], ["O", 0.4508, 0.6718, 0.7823], ["O", 0.336, 0.3105, 0.5671], ["N", 0.1619, 0.0628, 0.5514], ["O", 0.2138, 0.8378, 0.6757], ["N", 0.8807, 0.2032, 0.2685], ["O", 0.1266, 0.2065, 0.4904], ["O", 0.5944, 0.8197, 0.8487], ["N", 0.244, 0.5765, 0.432], ["O", 0.9065, 0.687, 0.5215], ["B", 0.7662, 0.0971, 0.2586], ["O", 0.7863, 0.4569, 0.7058], ["B", 0.1195, 0.0777, 0.8488], ["La", 0.6136, 0.7345, 0.6449], ["N", 0.7544, 0.1993, 0.8781], ["B", 0.4619, 0.2252, 0.4052], ["N", 0.7941, 0.8912, 0.5895], ["B", 0.2767, 0.7551, 0.3023], ["O", 0.8015, 0.9625, 0.4208], ["O", 0.0634, 0.5877, 0.7763], ["N", 0.8961, 0.3391, 0.5737], ["La", 0.9774, 0.9219, 0.3825], ["O", 0.0724, 0.3768, 0.3191], ["B", 0.7463, 0.9577, 0.3737], ["B", 0.3623, 0.6735, 0.4142], ["N", 0.6489, 0.1434, 0.5898], ["O", 0.435, 0.5029, 0.6831], ["O", 0.8374, 0.3845, 0.3968], ["O", 0.1969, 0.9989, 0.413], ["N", 0.5916, 0.2425, 0.3996], ["O", 0.7662, 0.8858, 0.336], ["N", 0.2978, 0.0733, 0.696], ["B", 0.294, 0.1732, 0.5651], ["O", 0.9955, 0.9652, 0.4823], ["O", 0.488, 0.83, 0.6804], ["N", 0.2238, 0.4705, 0.8566], ["La", 0.5907, 0.3849, 0.5667], ["O", 0.0559, 0.5547, 0.6119], ["La", 0.2901, 0.3933, 0.332], ["B", 0.9236, 0.1566, 0.7674], ["La", 0.0589, 0.5526, 0.3648], ["B", 0.4694, 0.7352, 0.8293], ["O", 0.6786, 0.0279, 0.3653], ["N", 0.4636, 0.486, 0.3982], ["La", 0.295, 0.402, 0.7705], ["O", 0.8485, 0.1417, 0.7225], ["O", 0.2875, 0.6442, 0.3157], ["B", 0.7523, 0.2529, 0.5604], ["B", 0.2636, 0.1381, 0.4072], ["O", 0.4635, 0.9478, 0.8135], ["B", 0.824, 0.6252, 0.3911], ["B", 0.7118, 0.371, 0.3963], ["N", 0.5056, 0.9926, 0.5105], ["La", 0.0024, 0.7699, 0.8455], ["B", 0.9973, 0.5114, 0.8195], ["B", 0.9422, 0.2585, 0.5999], ["La", 0.2706, 0.9665, 0.4974], ["O", 0.0204, 0.2443, 0.8871], ["B", 0.8179, 0.7941, 0.7424], ["O", 0.3683, 0.1891, 0.3643], ["B", 0.094, 0.2194, 0.4399], ["La", 0.8179, 0.9946, 0.8843], ["N", 0.8689, 0.3958, 0.8126], ["O", 0.6438, 0.0025, 0.2535], ["La", 0.4168, 0.1266, 0.785], ["O", 0.0797, 0.926, 0.297], ["O", 0.5809, 0.5522, 0.5226], ["N", 0.7, 0.4942, 0.3919], ["O", 0.2112, 0.2314, 0.6816], ["La", 0.9546, 0.3921, 0.7192], ["La", 0.5419, 0.1026, 0.3188], ["O", 0.2012, 0.5084, 0.7075], ["H", 0.3281, 0.3197, 0.2223], ["H", 0.3014, 0.1832, 0.2536], ["H", 0.0432, 0.1076, 0.2733], ["H", 0.734, 0.7178, 0.2143], ["H", 0.7524, 0.5453, 0.9023], ["H", 0.8385, 0.248, 0.9002], ["H", 0.0312, 0.519, 0.8985], ["H", 0.6705, 0.1634, 0.9004]]}, "structure_after_r2scan": {"lattice_angstrom": [[11.424, 0.0, 0.0], [-5.712, 9.894, 0.0], [0.0, 0.0, 26.057]], "sites_fractional": [["W", 0.1544, 0.6552, 0.0593], ["Se", 0.8225, 0.3229, 0.9958], ["Se", 0.8202, 0.3221, 0.1238], ["W", 0.3211, 0.9875, 0.059], ["Se", 0.9883, 0.6557, 0.9949], ["Se", 0.9875, 0.6553, 0.1233], ["W", 0.154, 0.1532, 0.0591], ["Se", 0.8207, 0.8215, 0.9948], ["Se", 0.8198, 0.8197, 0.1231], ["W", 0.3206, 0.4888, 0.0584], ["Se", 0.9864, 0.1534, 0.9965], ["Se", 0.9876, 0.1536, 0.1239], ["W", 0.4865, 0.8201, 0.0587], ["Se", 0.1524, 0.4876, 0.9954], ["Se", 0.1549, 0.4885, 0.1235], ["W", 0.4874, 0.3211, 0.0582], ["Se", 0.1554, 0.9879, 0.9947], ["Se", 0.1546, 0.9875, 0.1235], ["W", 0.6527, 0.6543, 0.0584], ["Se", 0.3194, 0.3206, 0.9942], ["Se", 0.3216, 0.3227, 0.1219], ["W", 0.8199, 0.987, 0.0598], ["Se", 0.4864, 0.6544, 0.9938], ["Se", 0.4871, 0.6543, 0.123], ["W", 0.6544, 0.1557, 0.0591], ["Se", 0.3201, 0.8208, 0.9945], ["Se", 0.3213, 0.8212, 0.1234], ["W", 0.8212, 0.489, 0.059], ["Se", 0.4874, 0.154, 0.9944], ["Se", 0.4876, 0.1554, 0.1229], ["W", 0.9883, 0.8222, 0.059], ["Se", 0.6541, 0.4878, 0.9944], ["Se", 0.6539, 0.4883, 0.1222], ["W", 0.9871, 0.3211, 0.06], ["Se", 0.6538, 0.9883, 0.9951], ["Se", 0.6526, 0.9877, 0.123], ["N", 0.313, 0.2294, 0.2496], ["La", 0.0366, 0.7996, 0.592], ["O", 0.9997, 0.2682, 0.4306], ["La", 0.2657, 0.4426, 0.6265], ["O", 0.5346, 0.793, 0.5478], ["O", 0.9037, 0.6523, 0.3567], ["O", 0.6475, 0.3066, 0.83], ["B", 0.0838, 0.0559, 0.5066], ["La", 0.304, 0.7471, 0.728], ["N", 0.1396, 0.7031, 0.309], ["B", 0.5287, 0.4723, 0.6707], ["N", 0.6951, 0.2669, 0.5123], ["O", 0.5508, 0.4065, 0.2364], ["B", 0.7754, 0.3274, 0.8367], ["N", 0.093, 0.5968, 0.8666], ["O", 0.4714, 0.7525, 0.4097], ["La", 0.524, 0.7245, 0.3155], ["B", 0.2125, 0.9755, 0.6801], ["B", 0.9249, 0.4753, 0.6005], ["O", 0.2408, 0.1924, 0.8274], ["B", 0.844, 0.0205, 0.5634], ["O", 0.8853, 0.0912, 0.8033], ["O", 0.4618, 0.3293, 0.6636], ["O", 0.1477, 0.1888, 0.4007], ["N", 0.6637, 0.5529, 0.6546], ["O", 0.4996, 0.183, 0.2544], ["N", 0.0355, 0.0027, 0.8773], ["La", 0.3534, 0.4381, 0.4832], ["N", 0.8814, 0.7743, 0.778], ["La", 0.4948, 0.0678, 0.6534], ["B", 0.7676, 0.5153, 0.6588], ["La", 0.7444, 0.7919, 0.5025], ["O", 0.7844, 0.0213, 0.5185], ["O", 0.2642, 0.51, 0.5446], ["O", 0.0336, 0.3221, 0.6414], ["B", 0.4577, 0.2707, 0.2466], ["B", 0.9613, 0.2103, 0.2944], ["O", 0.03, 0.1332, 0.2974], ["O", 0.5905, 0.1425, 0.7294], ["La", 0.98, 0.0762, 0.6674], ["O", 0.1889, 0.7959, 0.5345], ["N", 0.7876, 0.8856, 0.7111], ["N", 0.8034, 0.4726, 0.6123], ["O", 0.4849, 0.3865, 0.7717], ["O", 0.2624, 0.917, 0.8482], ["La", 0.1181, 0.5725, 0.5169], ["O", 0.4254, 0.5153, 0.2628], ["B", 0.3452, 0.87, 0.8338], ["La", 0.6578, 0.9889, 0.7575], ["B", 0.5382, 0.5171, 0.2465], ["La", 0.7173, 0.5244, 0.7835], ["O", 0.0707, 0.3089, 0.7743], ["O", 0.6512, 0.6473, 0.2443], ["O", 0.3901, 0.836, 0.3096], ["N", 0.3503, 0.7495, 0.8504], ["B", 0.895, 0.6403, 0.4745], ["O", 0.9672, 0.587, 0.4543], ["B", 0.6144, 0.1348, 0.5389], ["O", 0.0875, 0.951, 0.6639], ["La", 0.7603, 0.1481, 0.4445], ["B", 0.5655, 0.4824, 0.3823], ["O", 0.8219, 0.6754, 0.4365], ["B", 0.5392, 0.8994, 0.5317], ["B", 0.2359, 0.6184, 0.8614], ["O", 0.938, 0.1501, 0.5846], ["O", 0.3692, 0.2193, 0.4413], ["O", 0.8035, 0.6209, 0.872], ["B", 0.3316, 0.2291, 0.6834], ["B", 0.1062, 0.7986, 0.3033], ["B", 0.1432, 0.3797, 0.8764], ["O", 0.407, 0.1494, 0.5684], ["O", 0.4626, 0.6915, 0.7833], ["O", 0.3313, 0.3078, 0.563], ["N", 0.174, 0.0571, 0.5453], ["O", 0.2432, 0.8744, 0.6696], ["N", 0.8363, 0.1545, 0.2685], ["O", 0.1028, 0.1834, 0.489], ["O", 0.6074, 0.8614, 0.8445], ["N", 0.2285, 0.5662, 0.4354], ["O", 0.8784, 0.6675, 0.5232], ["B", 0.739, 0.0321, 0.2574], ["O", 0.8221, 0.5119, 0.7055], ["B", 0.1399, 0.1032, 0.853], ["La", 0.6347, 0.7655, 0.6448], ["N", 0.7852, 0.2323, 0.8731], ["B", 0.436, 0.217, 0.3952], ["N", 0.83, 0.9039, 0.5898], ["B", 0.2698, 0.7146, 0.3122], ["O", 0.8071, 0.9563, 0.4222], ["O", 0.0909, 0.622, 0.7757], ["N", 0.915, 0.357, 0.5706], ["La", 0.9691, 0.8938, 0.3844], ["O", 0.0357, 0.334, 0.3158], ["B", 0.7406, 0.9353, 0.3765], ["B", 0.35, 0.663, 0.4206], ["N", 0.6721, 0.1624, 0.5903], ["O", 0.4547, 0.5343, 0.6823], ["O", 0.8, 0.3393, 0.3846], ["O", 0.1924, 0.0002, 0.4128], ["N", 0.5558, 0.2135, 0.3884], ["O", 0.7522, 0.8505, 0.3419], ["N", 0.32, 0.1036, 0.6986], ["B", 0.2997, 0.1738, 0.5614], ["O", 0.9916, 0.94, 0.483], ["O", 0.5187, 0.8736, 0.6816], ["N", 0.2488, 0.4984, 0.862], ["La", 0.5956, 0.3969, 0.5641], ["O", 0.0501, 0.5834, 0.6098], ["La", 0.2603, 0.3606, 0.3224], ["B", 0.9495, 0.1965, 0.7697], ["La", 0.0311, 0.5063, 0.3706], ["B", 0.4807, 0.7636, 0.8279], ["O", 0.6705, 0.0018, 0.3667], ["N", 0.46, 0.4966, 0.3778], ["La", 0.3154, 0.4367, 0.7708], ["O", 0.8753, 0.1806, 0.7247], ["O", 0.2741, 0.5978, 0.3226], ["B", 0.7692, 0.2732, 0.5594], ["B", 0.2441, 0.138, 0.4044], ["O", 0.4311, 0.9362, 0.7923], ["B", 0.8065, 0.5979, 0.3906], ["B", 0.6802, 0.3383, 0.3865], ["N", 0.531, 0.0052, 0.5131], ["La", 0.0224, 0.7953, 0.8481], ["B", 0.019, 0.5422, 0.8173], ["B", 0.9605, 0.277, 0.5975], ["La", 0.3059, 0.9876, 0.4917], ["O", 0.0448, 0.2714, 0.8926], ["B", 0.8364, 0.8296, 0.7448], ["O", 0.3358, 0.1882, 0.3581], ["B", 0.0731, 0.2095, 0.4402], ["La", 0.8379, 0.0183, 0.8817], ["N", 0.8859, 0.4332, 0.8089], ["O", 0.623, 0.9262, 0.2523], ["La", 0.4381, 0.1611, 0.7885], ["O", 0.0774, 0.8917, 0.2999], ["O", 0.5664, 0.5506, 0.5159], ["N", 0.6791, 0.4687, 0.3865], ["O", 0.2289, 0.2574, 0.685], ["La", 0.976, 0.4275, 0.7156], ["La", 0.548, 0.0689, 0.3124], ["O", 0.2191, 0.5332, 0.7031], ["H", 0.2785, 0.2546, 0.218], ["H", 0.2539, 0.1284, 0.2562], ["H", 0.9898, 0.0544, 0.2756], ["H", 0.738, 0.656, 0.2371], ["H", 0.7657, 0.5521, 0.8981], ["H", 0.8793, 0.2727, 0.8894], ["H", 0.0426, 0.5331, 0.8962], ["H", 0.7135, 0.2063, 0.9006]]}, "definitions": "The barrier for holes is the channel's valence edge less the insulator's, and that for electrons is the insulator's conduction edge less the channel's. By our own rule, the glass's valence edge passes over one filled level for every 20 anions, which in oxides usually puts it 0.2 to 0.7 eV under the highest, and with nitrogen can put it further. Its conduction edge passes over up to as many empty levels that are spread over fewer than ten atoms.", "run_times": ["r²SCAN and HSE06 on the channel in our DFT code, 2 runs (3 to 12 atoms): 24 to 45 s each on 16 vCPUs (AMD EPYC, Intel Xeon).", "melt, quench and vibrations of the glass with PET-MAD, 6 runs (115 atoms): 1,435 to 3,580 s each on 4 vCPUs (AMD EPYC, Intel Xeon).", "r²SCAN relaxation of the glass in our DFT code, 6 runs (115 atoms): 233 to 1,239 s each on 16 vCPUs (AMD EPYC, Intel Xeon).", "levels of the glass in our DFT code, once with HSE06 and twice with dielectric-dependent PBE0, 6 runs (115 atoms): 185 to 329 s each on 16 vCPUs (AMD EPYC).", "melt and quench of the film with PET-MAD, 16 runs (150 atoms): 1,401 to 4,315 s each on 4 vCPUs (AMD EPYC, Intel Xeon).", "relaxation of the sheet on the film with PET-MAD and D3, 16 runs (186 atoms): 376 to 852 s each on 4 vCPUs (AMD EPYC, Intel Xeon).", "r²SCAN+rVV10 relaxation of the stack in our DFT code, 16 runs (186 atoms): 89 to 483 s each on 16 vCPUs (AMD EPYC, Intel Xeon)."]}